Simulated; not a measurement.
{"subject": "ZnTe with Cl on 3.12% of the Te sites (5.6×10²⁰ cm⁻³)", "series": ["Dopants on 3.12% of the Te sites of ZnTe (5.6×10²⁰ cm⁻³)", "Cl on Te in ZnTe"], "host": {"name": "ZnTe", "space_group": "F-43m", "conventional_vectors_ang": {"a": [6.081, 0.0, 0.0], "b": [0.0, 6.081, 0.0], "c": [0.0, 0.0, 6.081]}, "about": "Its lattice was relaxed beforehand in our DFT code, with r²SCAN+rVV10.", "conduction_edge_at": "Γ", "valence_edge_at": "Γ"}, "cell": {"about": "One neutral dopant in a periodic cell with the undoped lattice, so the dopants form an ordered array, all of them substitutional, with no pairs, clusters or compensating defects. It doesn't show whether so much can be dissolved, or how much of it would be active in a real sample. In particular, one neutral dopant can't form a negative DX centre by taking another's electron.", "formula": "Zn32Te31Cl", "nearest_dopants_apart_ang": 12.2, "vectors_ang": [[12.163, 0.0, 0.0], [0.0, 12.163, 0.0], [0.0, 0.0, 12.163]]}, "structure": {"method": "r²SCAN in VASP 6.6.1 (our patched build), on a k-mesh of 3×3×3, through Γ, with our own optimiser. PBEsol first relaxed 6 starts with no symmetry in a cell of 64 atoms: the dopant on its site, with its neighbours moved out or in, with a bond broken in either of two ways, and shaken. r²SCAN then relaxed the lowest few there, each with the symmetry that it nearly had, and the best once more with no symmetry and a bond stretched. A form with less symmetry is taken only if it's lower by about 0.03 eV. In r²SCAN, a dopant whose valence differs from the replaced atom's began with a moment, and unless one is given lost it, or was lower without it. A hybrid's own relaxation, which wasn't run, might trap a carrier that this leaves free.", "site": "Te site, beside 4 Zn", "point_group": "-43m", "keeps_the_site's_symmetry": true, "dopant's_move_ang": 0.0, "bonds_ang": ["Zn 2.618", "Zn 2.618", "Zn 2.618", "Zn 2.618"], "the_replaced_atom's_bonds_ang": ["Zn 2.633", "Zn 2.633", "Zn 2.633", "Zn 2.633"], "atoms_near_the_dopant_ang": ["Cl 0.000 0.000 0.000", "Zn -1.511 -1.511 -1.511", "Zn -1.511 1.511 1.511", "Zn 1.511 -1.511 1.511", "Zn 1.511 1.511 -1.511"]}, "lattice_strain": {"method": "r²SCAN in VASP 6.6.1 (our patched build): the doped cell's stress, less the undoped cell's and corrected for the plane waves' cutoff and the forces left on its atoms, over the host's stiffness. This is the strain that would free the cell, to first order, averaged over the dopant's orientations. It includes the free carriers' own effect. The bands below are at the undoped lattice, and the gap's further change is the undoped host's under this strain, in r²SCAN.", "known_error": "Against measured lattices, for 17 dopants in Si, Ge, diamond, GaAs, GaSb and two oxides, the median error in the strain over the dopants' density was 0.25 Å³, or 9%, with every sign right, which passed our check. In those oxides, Nb's in SrTiO₃ was 1% too large, and Sn's in In₂O₃ 37% too small. It has no layered host.", "mean_linear_strain_percent": -0.024, "linear_strain_over_the_dopants'_density_ang3": -0.42, "gap's_further_change_eV": 0.004}, "bands": {"method": "Each method is a self-consistent run in VASP 6.6.1 (our patched build) on the structure above, with a Gaussian smearing of 0.08 eV and no spin–orbit coupling. Our own script unfolds its orbitals by projecting them on the host's Bloch states. A doped cell's band edge is where most of the weight of the host's edge state has gone, so the dopant's own states may lie in the gap beyond it. Where the dopant splits degenerate states, an edge or valley is the mean of those that fold onto one k-point of the cell. Changes are from the same cell with no dopant, and an edge's own shift is against the mean potential at the cores of the host's atoms beyond the dopant's neighbours. A share on an atom is that of the weight within all the atoms' spheres. Carriers count as free where over half of their orbital (or 35%, if that gives a whole number of them) lies on the host's few states nearest the edge, or nearly all on its nearest dozen, and the edge itself holds some. Two filled orbitals that share one such state evenly count as one. The plane waves reach 430 eV, with the PAW files Cl_GW, Te_GW and Zn_GW. The undoped host's Fermi surface for that many carriers comes from fine k-meshes of its primitive cell, in the same method, at 0 K, and gives the rigid bands' values. The unfolded band's shift and slope at 2 pairs of k-points then give the values with the dopant, and those with the same carriers in a uniform background in its place. Those points lie away from the array's Bragg planes, on HSE06's surface for the nearest of 0.5, 1, 2 or 3 carriers in the cell. An ordered array also slows an orbital just by mixing in the host's states that it folds nearby, as a random alloy wouldn't. So the slope is divided by that which the same mixture of up to 14 of the nearest would have in the rigid bands. The Fermi level and the edges keep the array's repulsion between those states, except among nearly level ones, whose mean is taken. The optical mass is ne²/ε₀ωp², with ωp unscreened, so a measured plasma edge lies lower by about √ε∞. It has no enhancement by phonons. None of these functionals has the carriers' dynamical screening, which narrows a real doped crystal's gap, and only the hybrid has part of their exchange. The absorption edge is the lowest vertical transition that the carriers don't block, whether or not it's allowed, with no excitons or band tails. The band that holds no carriers is taken to shift as its edge does.", "known_error": "The masses missed our check against measured plasma energies: for 10 pairs of host and dopant, HSE06's median error was 32%, and the meta-GGAs' 19 to 34%. In HSE06, Mo in In₂O₃ got no mass, and counts as a miss. P in Ge was within 1%, Sn in In₂O₃ about 10% too light, C in GaAs 45% too heavy, and Nb in SrTiO₃ 65% too light. Two labs' masses for Al in ZnO themselves differ by a factor of 1.8. The rise of the absorption edge, or of the Fermi level over the valence edge, missed our check: for 10 donors in oxides and GaN, HSE06's was always above the measured one, by a median of 0.24 eV, or 82%, and the meta-GGAs' by 0.23 to 0.29 eV. It had the right order in 39 of the 41 pairs of one lab's samples that differ by over 0.05 eV. The gap's narrowing by carriers missed our check: for Si in β-Ga₂O₃ and Zn in GaAs, HSE06 gave only about 12% of that inferred from measurements, and the meta-GGAs about 5%. Which of a dopant's carriers are bound, and its own levels, weren't checked against measurements, and one dopant in a cell can't be a mixture of charge states. Mo on 6.25% of In₂O₃'s In sites has no free electrons here in HSE06, though measured Mo-doped films have 2 to 5×10²⁰ cm⁻³. In our tests on F in ZnO and Al in Si, a cutoff of 620 eV with finer grids moved the meta-GGAs' change of gap, Fermi level and mass by at most 1%. For Al in 54 atoms of Si, a finer k-mesh moved HSE06's by 3%, 1% and under 1%. The array's shape matters. For 147 dopants in two shapes of cell, scaled to one concentration, r²SCAN's change of gap differed by a median of 0.012 eV (28% of it), and for one in ten by over 0.04 eV, or more than its own size. Between two shapes of cell, for 120 donors and acceptors in r²SCAN, the dopant's effect on the Fermi level differed by a median of 0.006 eV (2% of its depth), and for one in ten by over 0.04 eV (9%). Its effect on the mass differed by under 4% of the mass for nine in ten.", "HSE06, a screened hybrid": {"k_mesh": "2×2×2, shifted off Γ", "spin": "It was run without spin.", "outcome": "The dopant mixes so strongly with the host's conduction band that its electrons are neither clearly free nor clearly bound, so they are given no number, Fermi level or mass.", "undoped_gap_eV": 2.286, "conduction_edge": {"note": "It isn't well defined, since the dopant spreads its weight over levels that lie well apart.", "split_between": [{"shift_eV": -0.351, "weight_percent": 64}, {"shift_eV": 0.201, "weight_percent": 32}]}, "valence_edge": {"shift_eV": -0.075, "weight_kept_percent": 95, "on_the_dopant_percent": 0.4}, "next_valleys": [{"band": "conduction", "at": "L", "from_the_edge_when_undoped_eV": 0.396, "change_eV": null}], "conduction_band_at_the_level_that_one_electron_for_each_dopant_would_reach": {"slope_over_the_undoped_band's": 1.02, "at_each_pair_of_k_points": [1.08, 0.97], "with_only_the_seven_nearest_put_down_to_the_array": 1.01, "with_the_array's_own_slowing": 1.0, "weight_kept_percent": 90, "on_the_dopant_percent": 3.0, "mostly_in_its_shell": "s", "on_the_replaced_atom_when_undoped_percent": 1.4}}, "r²SCAN, a meta-GGA": {"k_mesh": "5×5×5, through Γ", "spin": "It was run without spin.", "outcome": "The dopant mixes so strongly with the host's conduction band that its electrons are neither clearly free nor clearly bound, so they are given no number, Fermi level or mass.", "undoped_gap_eV": 1.862, "conduction_edge": {"note": "It isn't well defined, since the dopant spreads its weight over levels that lie well apart.", "split_between": [{"shift_eV": -0.305, "weight_percent": 65}, {"shift_eV": 0.183, "weight_percent": 31}]}, "valence_edge": {"shift_eV": -0.073, "weight_kept_percent": 95, "on_the_dopant_percent": 0.5}, "next_valleys": [{"band": "conduction", "at": "L", "from_the_edge_when_undoped_eV": 0.355, "change_eV": null}], "conduction_band_at_the_level_that_one_electron_for_each_dopant_would_reach": {"slope_over_the_undoped_band's": 0.98, "at_each_pair_of_k_points": [1.08, 0.91], "with_only_the_seven_nearest_put_down_to_the_array": 0.98, "with_the_array's_own_slowing": 0.98, "weight_kept_percent": 91, "on_the_dopant_percent": 3.2, "mostly_in_its_shell": "s", "on_the_replaced_atom_when_undoped_percent": 1.4}}, "TASK, a meta-GGA made for band gaps": {"k_mesh": "5×5×5, through Γ", "spin": "It was run without spin.", "outcome": "Each dopant gives 1 free electron to the host's conduction band, or 5.6×10²⁰ cm⁻³.", "undoped_gap_eV": 2.639, "gap_change_eV": -0.275, "conduction_edge": {"shift_eV": -0.361, "weight_kept_percent": 58, "on_the_dopant_percent": 4.0, "split_between": [{"shift_eV": -0.361, "weight_percent": 58}, {"shift_eV": 0.104, "weight_percent": 37}]}, "valence_edge": {"shift_eV": -0.086, "weight_kept_percent": 95, "on_the_dopant_percent": 0.4}, "next_valleys": [{"band": "conduction", "at": "L", "from_the_edge_when_undoped_eV": 0.259, "change_eV": 0.311}], "free_electrons": {"with_the_dopant": {"optical_mass_in_electron_masses": 0.296, "unscreened_plasma_energy_eV": 1.61}, "undoped_in_a_uniform_background": {"gap_change_eV": -0.024, "fermi_level_above_the_conduction_edge_eV": 0.476, "absorption_edge's_rise_eV": 0.494, "optical_mass_in_electron_masses": 0.268, "unscreened_plasma_energy_eV": 1.69}, "undoped_with_rigid_bands": {"fermi_level_above_the_conduction_edge_eV": 0.473, "absorption_edge's_rise_eV": 0.516, "optical_mass_in_electron_masses": 0.269, "unscreened_plasma_energy_eV": 1.69, "states_at_the_fermi_level_per_eV_cm3": 3.8e+21}}, "band_at_the_fermi_surface": {"slope_over_the_undoped_band's": 0.91, "at_each_pair_of_k_points": [0.92, 0.9], "with_only_the_seven_nearest_put_down_to_the_array": 0.85, "with_the_array's_own_slowing": 0.78, "weight_kept_percent": 83, "on_the_dopant_percent": 3.6, "mostly_in_its_shell": "s", "on_the_replaced_atom_when_undoped_percent": 1.4}, "notes": ["It's given no Fermi level with the dopant, since the sampled k-points put it 0.72 eV into the band, but the cell's own k-mesh 0.54 eV."]}, "LAK, a meta-GGA made for gaps and bonding": {"k_mesh": "5×5×5, through Γ", "spin": "It was run without spin.", "outcome": "The dopant mixes so strongly with the host's conduction band that its electrons are neither clearly free nor clearly bound, so they are given no number, Fermi level or mass.", "undoped_gap_eV": 2.136, "conduction_edge": {"note": "It isn't well defined, since the dopant spreads its weight over levels that lie well apart.", "split_between": [{"shift_eV": -0.366, "weight_percent": 54}, {"shift_eV": 0.118, "weight_percent": 41}]}, "valence_edge": {"shift_eV": -0.072, "weight_kept_percent": 95, "on_the_dopant_percent": 0.5}, "next_valleys": [{"band": "conduction", "at": "L", "from_the_edge_when_undoped_eV": 0.255, "change_eV": null}], "conduction_band_at_the_level_that_one_electron_for_each_dopant_would_reach": {"slope_over_the_undoped_band's": 0.97, "at_each_pair_of_k_points": [1.0, 0.94], "with_only_the_seven_nearest_put_down_to_the_array": 0.95, "with_the_array's_own_slowing": 0.91, "weight_kept_percent": 92, "on_the_dopant_percent": 3.2, "mostly_in_its_shell": "s", "on_the_replaced_atom_when_undoped_percent": 1.4}}}, "run_times": ["PBEsol relaxation of a doped cell in VASP, 6 runs (64 atoms): 335 to 800 s each on 16 vCPUs (AMD EPYC, Intel Xeon).", "r²SCAN relaxation of a doped cell in VASP, 3 runs (64 atoms): 2,228 to 6,524 s each on 32 vCPUs (AMD EPYC, Intel Xeon).", "r²SCAN bands of the doped cell in VASP (64 atoms): 1,219 s on 32 vCPUs (AMD EPYC).", "r²SCAN stress of the doped cell in VASP (64 atoms): 2,084 s on 32 vCPUs (AMD EPYC).", "r²SCAN stress of the undoped cell in VASP (64 atoms): 1,825 s on 32 vCPUs (Intel Xeon).", "r²SCAN bands of the undoped cell in VASP (64 atoms): 1,047 s on 32 vCPUs (Intel Xeon).", "r²SCAN bands of the undoped cell with carriers in a uniform background in VASP (64 atoms): 1,096 s on 32 vCPUs (AMD EPYC).", "TASK bands of the doped cell in VASP (64 atoms): 1,774 s on 32 vCPUs (AMD EPYC).", "TASK bands of the undoped cell in VASP (64 atoms): 1,918 s on 32 vCPUs (AMD EPYC).", "TASK bands of the undoped cell with carriers in a uniform background in VASP (64 atoms): 802 s on 32 vCPUs (AMD EPYC).", "LAK bands of the doped cell in VASP (64 atoms): 1,461 s on 32 vCPUs (Intel Xeon).", "LAK bands of the undoped cell in VASP (64 atoms): 1,054 s on 32 vCPUs (Intel Xeon).", "LAK bands of the undoped cell with carriers in a uniform background in VASP (64 atoms): 1,052 s on 32 vCPUs (AMD EPYC).", "HSE06 bands of the doped cell in VASP (64 atoms): 4,457 s on 32 vCPUs (AMD EPYC).", "HSE06 bands of the undoped cell in VASP (64 atoms): 4,706 s on 32 vCPUs (Intel Xeon).", "HSE06 bands of the undoped cell with carriers in a uniform background in VASP (64 atoms): 4,805 s on 32 vCPUs (Intel Xeon)."]}